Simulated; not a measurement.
{"formula": "TaIrSi", "space_group": "F-43m", "property": "effective masses", "method": {"name": "r²SCAN without spin–orbit coupling or phonons, as the bare bands' conductivity masses, averaged over each edge's carriers at 300 K", "program": "The DFT code and BoltzTraP2 26.3.1", "known_error": "In our tests against HSE06 with spin–orbit coupling, r²SCAN's mean masses were 8% off for the electrons of 12 semiconductors and 13% off for the holes of nine, which were mostly too light."}, "notes": ["The distance to the next band is the least at one k-point, among the states within 0.1 eV of the edge.", "Spin–orbit coupling on its heavy atoms can change the masses markedly.", "Spin–orbit coupling splits a degenerate valence top, and in our tests on nine cubic crystals made the holes' density-of-states mass 1.8 times lighter.", "The remaining notes are on the crystal's structure and ground state.", "In an intermetallic compound, boride, carbide or silicide of a transition metal, the gap in r²SCAN can be too wide as well as too narrow."], "structure": {"cell": {"a": 5.917}, "sites": [["Ta", "4a", 0, 0, 0], ["Ir", "4c", 0.25, 0.25, 0.25], ["Si", "4b", 0.5, 0.5, 0.5]], "relaxed_in": "r²SCAN", "starting_structure": "a calculated one from the Alexandria database"}, "values": {"electron_mass_mₑ": 0.28, "electron_density_of_states_mass_mₑ": 0.6, "effective_density_of_conduction_states_at_300_K_per_cm3": 1.2e+19, "conduction_bottom_at": "X", "distance_to_the_next_conduction_band_eV": 1.3, "hole_mass_mₑ": 0.76, "hole_density_of_states_mass_mₑ": 3.2, "effective_density_of_valence_states_at_300_K_per_cm3": 1.4e+20, "valence_top_at": "L", "distance_to_the_next_valence_band_eV": 0.0}, "ground_state": {"method": "r²SCAN", "program": "dft", "energy_above_hull_meV_per_atom": 45, "magnetic_order": "none"}, "notes_on_the_results": {"notes": ["Two bands meet at the valence top, to within 5 meV.", "The remaining notes are on the crystal's structure and ground state.", "The crystal lies 45 meV per atom above another structure of this formula, a measured one (COD 7222613) in space group Pnma."]}, "run_times": {"this_property": ["r²SCAN single point with band energies, 6 runs (3 atoms, 6×6×6 k-mesh): from 6 s (bands at 45 k-points) to 15 s (bands at 320 k-points) on 4 vCPUs (Intel Xeon), summing to 58 s.", "BoltzTraP2, band interpolation and Boltzmann transport (3 atoms, 4 bands, 590 irreducible k-points): 40 s on 4 vCPUs (AMD EPYC).", "Together these used 6.5 vCPU-minutes."]}}